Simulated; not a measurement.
{"fragment": "Ta(NH3)F5", "formula": "TaH3NF5", "face": "ε-TaN(10-11)", "about": "Part of a network of reactions for the thermal atomic layer deposition of TaN on itself. The slab was cut from the crystal at rev-vdW-DF2's lattice (a = 5.210, c = 2.913 Å), and is 9.2 Å thick, with its lowest 58% of atoms held and N outermost. In rev-vdW-DF2 it had the lowest surface energy of 12 endings with the film's own formula, of 4 low-index faces that aren't polar, each in its smallest cell. In rev-vdW-DF2's tests of this slab with Cl, CO and an adatom, a finer k-mesh than the energies' moved an energy of adsorption by up to 0.02 eV (0.7%), a wider cell (where the site was the same) by 0.006 eV (0.3%), and more held layers by 0.03 eV (1.1%), where the percentages are of those energies' mean size. Vibrations are taken on a rigid slab, so by the reduced mass the stretch of a bond to one of its N, other than H's, can be a quarter or more too low. The film is taken to be this form of the crystal, though it may grow in another, or be amorphous.", "method": "Plane-wave PAW DFT. rev-vdW-DF2 made the structures and vibrations, from starts that learned potentials proposed, and r²SCAN+rVV10, optB88-vdW and RPBE are single points on those structures. optB88-vdW is close kin to rev-vdW-DF2, so their agreement shows little, and RPBE has no dispersion, so it binds large fragments too weakly. A star marks what is adsorbed. Each fragment is alone in its cell on a clean face, where a film that grows is crowded and rough. Energies are electronic, with no zero-point energy unless they say so. The slab is Ta48N48, with its lowest 56 atoms held, in a cell of 1.12 nm² by 27.5 Å, with a dipole correction. Its k-mesh is 2×2 shifted for structures and 3×3 shifted for energies, which are extrapolated from a Gaussian smearing of 0.2 eV. Each energy had a search for lower electronic states. rev-vdW-DF2's also tested for a magnet, and the other methods have spin only where it found one. Free molecules and solids were relaxed in rev-vdW-DF2 too, in cells and meshes of their own, and each method has one cutoff for them and the slab. Atoms count as bonded within 1.22 times the sum of their covalent radii plus 0.1 Å, and hollows of different stacking aren't told apart. Wavenumbers are with the slab held still, so by the reduced mass the stretch of a bond to one of its atoms is too low, by up to about half where that atom is much the lighter.", "search": "The learned potential PET-MAD relaxed 112 starts, which were made by docking it at random sites. It then tried 96 changes to the lowest. Another learned potential relaxed 144 more starts. DFT relaxed 6 of the proposed structures.", "known_errors": ["Against 9 binding energies of H, O and small molecules on Ru, Rh and Ir, derived from measurements, the mean absolute error was 0.33 eV (29% of the mean size) in rev-vdW-DF2, 0.49 (43%) in r²SCAN+rVV10, 0.33 (29%) in optB88-vdW and 0.29 (25%) in RPBE. In rev-vdW-DF2, all of them were too strong. RPBE's error is mostly that of NH₃ and two alkanes, which it binds too weakly or not at all. In rev-vdW-DF2, 7 differences between them of over 0.2 eV (0.61 on average) were 25% off, and 100% had the right sign. So rev-vdW-DF2 missed our pass mark (0.2 eV and 25%, with differences under 50% off and 85% right in sign). Trends between faces are barely tested. No measured case had a halogen, a precursor or a large ligand, or was on Mo or a compound.", "In all 26 whole reactions that were checked against tabulated enthalpies (of metal halides, carbonyls and RuO₄), all four methods put the way from the gaseous precursor to the film too far uphill, by a mean 1.6 to 1.9 eV a molecule (47% to 57% of the mean size). Their spread doesn't show this error, and how it's shared among the steps is unknown.", "A random 75 early fragments were searched again, about three times as hard and from another seed. In rev-vdW-DF2 that found a state over 0.1 eV lower (3% of a mean formation energy) in 6 of them, by at most 0.8 eV. The larger ones among them had had about 50 to 65 starts on PET-MAD, where later ones have 112."], "first_starts_that_became_something_else_on_PET-MAD": {"Ta(NH3)F4* + F*": 48, "Ta(NH3)F3* + 2 F*": 5, "TaF5* + NH3*": 4}, "formation_energy_eV": {"reaction": "Ta(solid) + 5 HF(g) + NH3(g) → Ta(NH3)F5* + 2.5 H2(g)", "rev-vdW-DF2": -9.84, "r²SCAN+rVV10": -10.85, "optB88-vdW": -10.44, "RPBE": -7.97, "range": "2.88 eV, 29% of their mean size (1.01 eV without RPBE)", "signs": "agree"}, "in_rev-vdW-DF2": {"bonded": "Ta to 1 N and 4 Ta; F to 1 Ta (×3)", "bonds_to_the_slab_Å": {"Ta1–N(s)": [2.2], "Ta1–Ta(s)": [2.94, 3.13, 3.49, 3.57], "F2–Ta(s)": [1.98], "F4–Ta(s)": [2.09], "F6–Ta(s)": [2.07]}, "own_bonds_Å": {"Ta1–F2": 2.39, "Ta1–F3": 1.93, "Ta1–F4": 2.13, "Ta1–F5": 1.9, "Ta1–F6": 2.17, "Ta1–N7": 2.27}, "bader_charge_e": -0.83, "bader_charges_e": {"Ta1": 2.47, "F2": -0.7, "F3": -0.66, "F4": -0.72, "F5": -0.67, "F6": -0.72, "N7": -1.03}, "work_function_eV": {"clean": 4.28, "with_it": 4.45}, "d_band_centre_of_the_bonded_atoms_when_clean_eV": 0.9, "largest_move_of_a_slab_atom_Å": 0.17, "wavenumbers_cm-1": "68 78 99 115 125 135 136 161 180 227 238 249 259 313 319 355 373 412 434 500 563 587 684 700 1199 1579 1601 3336 3455 3461", "poses_and_their_eV_above_it_on_the_structures_mesh": [["Ta to 1 N and 4 Ta; F to 1 Ta (×3)", 0.0], ["Ta to 1 N and 2 Ta; F to 1 Ta (×2); F to 2 Ta", 0.82], ["Ta to 2 N and 4 Ta; F to 1 Ta (×2); F to 2 Ta", 0.82], ["Ta to 1 N and 2 Ta; F to 2 Ta; F to 1 Ta", 0.96]], "structure_Å": "Ta1 0.00 0.00 1.55; F2 -0.77 2.26 1.43; F3 -0.71 0.30 3.32; F4 -2.09 0.22 1.22; F5 1.54 1.02 2.01; F6 -0.92 -1.96 1.50; N7 1.24 -1.40 2.85; H8 2.23 -1.34 2.60; H9 1.12 -1.08 3.82; H10 0.94 -2.37 2.78; Ta(s) 0.73 0.30 -1.28; Ta(s) -2.69 0.24 -0.79; Ta(s) -0.54 -2.30 -0.51; Ta(s) -0.45 2.84 -0.43; N(s) 1.16 -1.22 0.12"}, "doubts": ["Some of these results are doubtful; see the notes after them."], "notes_on_the_results": {"doubts": ["In DFT 2 of its 6 starts didn't stay whole, and the lowest of those became Ta(NH3)F4* + F*, so this minimum may be a high and short-lived one, whose energy is no guide to how strongly the face binds it."]}, "run_times": ["a search for a fragment's poses with the learned potential PET-MAD (106 atoms): 953 s on 16 vCPUs (Intel Xeon).", "relaxations with a learned potential, and not DFT (106 atoms): 31 s on one shared H100.", "rev-vdW-DF2 relaxation of a slab, 7 runs (96 to 106 atoms): 72 to 1,069 s each on 16 vCPUs (AMD EPYC, Intel Xeon).", "rev-vdW-DF2 single point on a slab, with a search for lower electronic states, 3 runs (96 to 106 atoms): 88 to 674 s each on 16 vCPUs (AMD EPYC, Intel Xeon).", "r²SCAN+rVV10 single point on a slab, with a search for lower electronic states, 2 runs (96 to 106 atoms): 240 to 280 s each on 16 vCPUs (AMD EPYC).", "optB88-vdW single point on a slab, with a search for lower electronic states, 2 runs (96 to 106 atoms): 94 to 127 s each on 16 vCPUs (AMD EPYC, Intel Xeon).", "RPBE single point on a slab, with a search for lower electronic states, 2 runs (96 to 106 atoms): 101 to 103 s each on 16 vCPUs (AMD EPYC, Intel Xeon).", "rev-vdW-DF2 force constants of an adsorbate by finite differences in the DFT code, 2 runs (106 atoms): 987 to 2,401 s each on 16 vCPUs (AMD EPYC, Intel Xeon)."]}